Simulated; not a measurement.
{"formula": "Gd6FeBi2", "space_group": "P-62m", "property": "surface energy and work function", "of": {"face": "(1 1 -2 0)", "terminations": ["Gd, with 2 Gd at 0.25 Å beneath it as cut", "2 Gd, with FeBi2 at 0.98 Å beneath it as cut"]}, "method": {"name": "r²SCAN+rVV10 on a slab", "program": "dft", "known_error": "In our r²SCAN tests on four faces of Fe and Ni, work functions were 0.25 to 1.0 eV too low, and Fe's mean surface energy matched measurement; other magnets' are untested."}, "notes": ["The slab was started in the crystal's magnetic order, and no other was tried at the face.", "The surface stress is rough: in our test on one face of a metal, it went from 0.8 to 1.9 N/m with the mesh and the thickness.", "The moments are sizes, for each element's outermost atoms, however deep those lie. Each is within a sphere whose radius is about 0.4 of its atom's shortest bond, so a change in that bond at the face changes the value by that alone.", "The cut breaks 16.3 Gd–Gd (3.64 to 3.67 Å), 13.0 Gd–Bi (3.28 to 3.30 Å) and 1.6 Gd–Fe (3.44 Å) bonds per nm², for the two new faces together.", "The slab's two sides differ, so its energy and stress are their means, and any pair of numbers is in the order of the terminations.", "The values leave out spin–orbit coupling.", "The remaining notes are on the crystal's structure and ground state.", "r²SCAN+rVV10 can give a metal moments that are too large, or that the real one lacks, and can choose the wrong order."], "values": {"mean_surface_energy_J_per_m2": 1.04, "work_function_eV": [3.22, 3.12], "mean_tensile_surface_stress_averaged_over_directions_N_per_m": 0.9, "outer_atoms_move_out_from_slab_middle_A": [{"Gd": 0.23}, {"Gd": 0.01}], "moment_within_spheres_of_topmost_atoms_μB": [{"Gd": 7.46, "Fe": 2.82}, {"Gd": 7.39, "Fe": 2.83}], "their_moment_within_spheres_in_the_crystal_μB": [{"Gd": 7.43, "Fe": 2.78}, {"Gd": 7.43, "Fe": 2.78}]}, "structure": {"cell": {"a": 8.365, "c": 4.242}, "sites": [["Gd", "3f", 0.4112, 0, 0], ["Gd", "3g", 0.7647, 0, 0.5], ["Fe", "1a", 0, 0, 0], ["Bi", "2d", "1/3", "2/3", 0.5]], "relaxed_in": "r²SCAN+rVV10", "starting_structure": "a measured one from the Crystallography Open Database", "slab": {"atoms": 27, "thickness_A": 12.5, "surface_cell": {"a": 4.24, "b": 14.49, "gamma": 90.0}}}, "ground_state": {"method": "r²SCAN+rVV10", "program": "dft", "energy_above_hull_meV_per_atom": 0, "magnetic_order": "ferrimagnetic"}, "notes_on_the_results": {"notes": ["The slab is bare and stoichiometric. A learned potential (PET-OMat, with Tb for Gd) chose its cut and starting positions, from which r²SCAN+rVV10 relaxed it, with its middle held. A reconstruction may have been missed, and no other thickness was tried."]}, "run_times": {"this_property": ["The learned potential PET-OMat, first guess at the structure, which DFT may not use (9 atoms): 7 s on 4 vCPUs (AMD EPYC).", "The learned potential PET-OMat, screening and relaxations of candidate slabs, 3 runs (at most 96 atoms): from 25 s (1 face) to 2.8 min (10 faces) on 16 vCPUs, summing to 3.7 min.", "r²SCAN+rVV10 relaxation in a fixed cell, 3 runs (spin-polarised, cell with vacuum): from 2.0 min (18 atoms, 45 k-points, 6 steps) to 3.5 min (27 atoms, 25 k-points, 8 steps) on 16 vCPUs (AMD EPYC), summing to 8.2 min.", "r²SCAN+rVV10 single point, 6 runs (spin-polarised): from 39 s (9 atoms, 784 k-points) to 3.5 min (27 atoms, 52 k-points, cell with vacuum) on 16 vCPUs (AMD EPYC), summing to 11 min.", "Together these used 6.1 vCPU-hours.", "These runs were for 3 cuts of its faces together."]}}